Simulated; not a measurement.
{"formula": "SrAu2O4", "space_group": "I4_1/a", "property": "point defect", "of": {"defect": "Gd on Sr's site"}, "method": {"name": "DD-RSH-CAM supercell at one k-point, with the atoms held where r²SCAN left them after a search in PBEsol, and corrected for its size, with the 4f electrons of Gd held in the core, as many as Gd³⁺ has", "program": "VASP 6.6.1, with our DFT code for the band gap and the permittivities, and pydefect 0.10.1 for the correction", "known_error": "This sort of defect wasn't checked systematically, but donors' levels deeper than 0.1 eV were 0.4 eV from measured ones on average, and anion vacancies' 0.2 eV; any level at which the 4f shell of Gd gains or loses an electron is missing, and so is any charge that needs one."}, "notes": ["Charges from +1 to −1 were calculated, in a supercell of 70 atoms whose images lie 10.2 Å apart. There, at one mean-value k-point, away from Γ, VASP relaxed ten defect structures with PBEsol, and then, with r²SCAN, the best at each charge that the defect held. A relaxation stops, often at its first step in the second functional, once it is predicted to gain under 4 meV more in the first or 8 meV in the second, and that gain is counted. One that runs out of steps may have up to 50 meV left. The size correction (after Kumagai and Oba) uses a static permittivity of 8.9 to 10.8 by axis.", "Only the nearest neighbours are listed, so longer bonds may be left out.", "The remaining notes are on the crystal's structure and ground state.", "In our tests on compounds of Rh, Ir, Pd, Pt or Au with oxygen or a halogen, the gap in r²SCAN was typically 30 to 50% narrower than HSE06's, which may itself be too wide.", "With spin–orbit coupling a gap in r²SCAN is usually too narrow, so it needn't be nearer the real one than the gap without."], "caution": "Some of these results are doubtful; see the notes after them.", "structure": {"origin_choice": 2, "cell": {"a": 6.213, "c": 10.188}, "sites": [["Sr", "4a", 0, 0.25, 0.125], ["Au", "8d", 0, 0, 0.5], ["O", "16f", 0.151, 0.4692, 0.3268]], "relaxed_in": "r²SCAN", "starting_structure": "a measured one from the Crystallography Open Database"}, "values": {"host_band_gap_eV": 4.21, "stable_charges": [1, 0], "further_charges_may_be_stable": true, "transition_levels": [{"charges": "+1/0", "above_valence_band_eV": 3.26, "below_conduction_band_eV": 0.95}]}, "ground_state": {"method": "r²SCAN", "program": "our DFT code", "energy_above_hull_meV_per_atom": 0, "magnetic_order": "none"}, "notes_on_the_results": {"notes": ["VASP then ran DD-RSH-CAM on two of the defect's structures and on the perfect cell, with the atoms held. Those are the states that were stable in r²SCAN or might become so, and the hybrid hasn't tested any other charge. The valence-band top is the perfect cell's highest level, moved by r²SCAN's step from its k-point to the true top, and the gap of 4.2 eV is DD-RSH-CAM's by our DFT code. These values leave out spin–orbit coupling, which narrows the ground state's gap by 0.11 eV. DD-RSH-CAM's share of exact exchange falls from 100% at short range to 17% at long range, which is the inverse of the crystal's electronic permittivity, and is half way between at 0.3 Å. Where a band edge is made of d levels whose shell isn't full, DD-RSH-CAM's gap can be far too wide: by 1 to 3 eV in the monoxides from MnO to NiO (Liu et al., 2020, J. Phys.: Condens. Matter 32, 015502). In our tests it is 0.7 eV too wide in TiO₂, whose shell is empty, and in LiCoO₂, whose cobalt has no moment, it is 6.5 eV where HSE06 gives 4.2.", "As the Fermi level rises through the gap, the defect's charge goes from +1 to 0. (+1/0) lies 3.26 eV above the valence-band top and 0.95 eV below the conduction-band bottom. No negative state was found to be stable in the gap (but no starting structure put a second electron into the first one's distortion).", "Counting from the valence-band top, the study from r²SCAN's energies, in HSE06's gap of 3.3 eV, has (+1/0) at 2.54 eV. That puts (+1/0) 0.71 eV below HSE06's conduction-band bottom. That study's energy at a charge of 0 isn't plain r²SCAN's, whose self-interaction tends to spread a carrier. The trapped electron's energy is taken from its orbital, as calculated in the same structure without that carrier. Not all of that study's levels are settled.", "At a charge of +1, it has 8 O at 2.43 to 2.51 Å, where Sr had 8 O at 2.61 to 2.64 Å. At a charge of 0, with one unpaired electron and 48% of the atoms' spin on one Au, it has 8 O at 2.35 to 2.55 Å, where Sr had 8 O at 2.61 to 2.64 Å.", "With self-interaction taken out, the study in r²SCAN traps an electron 0.71 eV from the conduction-band bottom, at a charge of 0. Methods can differ by half an eV or more on such a carrier, even on one structure.", "The 4f electrons of Gd are held in the core, so any band edge, level or trapping that they would bring is left out. At a charge of −1 the extra electrons spread widely from each of the search's usual starting structures that settled in PBEsol, whose conduction band lies too low. So four distorted starting structures were relaxed again at a k-point where that band lies 0.13 eV higher. None gave a settled structure with those electrons localised in the gap. A DX centre isn't ruled out."]}, "run_times": {"this_property": ["Our DFT code, r²SCAN DFPT permittivity and Born charges with their ground state (14 atoms, 75 k-points, further k-points of its own for the field's response): 24 s on 4 vCPUs (Intel Xeon 6975P-C).", "Our DFT code, RPA@r²SCAN dielectric matrix at one q-point with its ground state (14 atoms, 4 k-points, 820 empty bands, 150 eV screening cutoff): 10 s on 16 vCPUs (AMD EPYC).", "Our DFT code, DD-RSH-CAM single point (14 atoms, 4×4×4 k-mesh): 32 s on 16 vCPUs (AMD EPYC).", "Our DFT code, DD-RSH-CAM's screened stand-in single point with band energies (14 atoms, 4×4×4 k-mesh, bands at 2 k-points): 64 s on 16 vCPUs (Intel Xeon).", "Our DFT code, r²SCAN single point (14 atoms, 4×4×4 k-mesh): 8 s on 4 vCPUs (AMD EPYC).", "Our DFT code, HSE06 single point with band energies (14 atoms, 4×4×4 k-mesh, bands at 2 k-points): 44 s on 16 vCPUs (AMD EPYC).", "Our DFT code, r²SCAN single point with band energies (14 atoms, 5×5×5 k-mesh, bands at 4 k-points): 10 s on 4 vCPUs (AMD EPYC).", "Our DFT code, r²SCAN DFPT Γ-point phonons, permittivity and Born charges with their ground state (14 atoms, 75 k-points, further k-points of its own for the field's response): 20 s on 16 vCPUs (AMD EPYC).", "pydefect, finite-size charge corrections, 17 runs: 2 to 4 s each on 4 vCPUs (AMD EPYC), summing to 41 s.", "Its runs, timed or not, include those on the perfect crystal, and the semilocal search for the defect's structures."]}}